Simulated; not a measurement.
{"reaction": "[Ce(HO₂)₂(H₂O)₅]⁺ + HO₂⁻ ⇌ [Ce(HO₂)₃(H₂O)₃] + 2 H₂O", "what": "Binding of HO₂⁻, to give Ce(III) with 3 × peroxide, at a net charge of 0", "ligand": {"name": "peroxide", "as_a_neutral_molecule": "H₂O₂", "SMILES_without_its_movable_protons,_and_with_its_donors_numbered": "[O-:1][O-:2]"}, "about": "An equilibrium in water at 25 °C and infinite dilution, of the sort that decides what wet etches, cleans and polishes dissolve and keep in solution. A complex here has one central atom, and is given in its lowest form found, with whatever number of bound waters that has. Ions and ligands are crossed to fill series, so many of these species would really precipitate, polymerise or react further, or form too slowly to be seen, and none of that is considered.", "series": ["Binding of HO₂⁻, to give M(III) with 3 × peroxide, at a net charge of 0", "Binding of L, with a charge of −1, to give Ce(III) with 3 × L, at a net charge of 0", "Binding of HO₂⁻, to give Ce(III) with n × peroxide, at a net charge of +3 − n"], "method": {"solvent": "There are two models of the water, both inside a continuum. The fuller one gives each solute 12 explicit outer waters, beyond any that are bound to its centre. The other has no outer waters. The continuum has no hydrogen bonds, and hydrates small or highly charged ions too weakly, so without outer waters a reaction that neutralises charge is often too favourable by many powers of ten.", "structures": "The learned potential OrbMol-v2, with a cheap continuum and corrections from DFT, searched the number of bound waters, the donors, the protons' places, the shape and the conformation. The lowest forms were then relaxed in B3LYP-D4 by PySCF, in C-PCM water with SMD's radii, with def2-SVP on H to F, def2-TZVP on heavier atoms (less the main groups' f functions), and diffuse functions on N, chalcogens and halogens. They were ranked by their free energy in ωB97M-V, the main method, less 8 kJ/mol for each bound water, which is our estimate of its gain from outer waters. The lowest was given outer waters, as were any close second and any likely form with one or two more bound waters, which may last only among outer ones. The lowest of those was then taken, by that method and the potential's vibrations, or by DFT's own where those were in doubt. It's used in every method. The model with no outer waters uses the form from which that cluster was begun, which needn't be its own lowest. Except under its clusters, a species is described below as it is with no outer waters.", "outer_waters": "The learned potential searched about 250 arrangements of the outer waters on that form, and B3LYP-D4 relaxed the whole of the likeliest cluster in which the solute keeps its protons and ligands. Its vibrations are from one-sided differences of DFT's forces, less the potential's estimate of their anharmonic error. A solute X has the chemical potential of X(H₂O)₁₂, less that of (H₂O)₁₂ at a twelfth of the liquid's concentration. One minimum so stands for the liquid's many arrangements. Bound waters may come off as it relaxes, which leaves more than 12 outer ones, and those further ones are subtracted at water's own chemical potential. The solute's conformation isn't searched again among the waters, so it may keep an inner hydrogen bond that they would really open. A free ligand, or an ion with only water's ligands, usually has the mean of two or three independent searches. Any CCSD(T) value with outer waters is ωB97M-V's, plus what CCSD(T) changes in the reaction without them, in which each proton is for this counted as H₃O⁺ less H₂O. There is none if a species has another form among the waters.", "free_energies": "All methods share the terms for nuclear motion: a rigid rotor with B3LYP-D4's unscaled harmonic vibrations, from differences of its forces, with Grimme's free-rotor entropy for modes under about 100 cm⁻¹. Small imaginary wavenumbers, which waters' nearly free turns often give, count as real. The terms include the spin's multiplicity and the symmetry number, which for a complex and its clusters is that of its donors on the nearest ideal polyhedron, halved if it's chiral and its ligand isn't. A linear complex has the whole molecule's, if that is larger. Other forms, conformers and orbital degeneracy aren't counted. Solutes are at 1 mol/L, and water is the pure liquid.", "stand_ins": "So it searched again, with a closed-shell element standing in for the centre, for the forms and outer waters of [Ce(HO₂)₂(H₂O)₅]⁺, and for the forms and outer waters of [Ce(HO₂)₃(H₂O)₃]. DFT relaxed both results with the real element, and the second was taken if it was clearly lower or a new form.", "energies": "Final energies are single points by PySCF, in the def2-TZVPD basis with density fitting, in SMD's continuum of water at 25 °C, with SMD18's radii for Br and I and at least 2 Å for each metal. Elements past Kr have def2's scalar-relativistic core potentials, and there is no other relativity, no spin–orbit coupling and no counterpoise correction. The second continuum is C-PCM, with 1.2 times the van der Waals radii (1.32 Å for H, and at least 2.4 Å for metals) and no surface tensions. The values in a vacuum are on the same structures. There most ions with two or more negative charges don't bind their last electrons, which only the basis holds in. Ce has def2-TZVP, with no diffuse functions. Open shells are unrestricted. Several fillings of the centre's open shell were tried where its levels lie close. ", "water": "With outer waters, a water molecule's chemical potential is the step from (H₂O)₁₂ to (H₂O)₁₃, by the means of about 16 searches of each. Without them, it's that of one molecule in the continuum, at 55.34 mol/L.", "properties": "Charges, spins and Wiberg's bond orders are of ωB97M-V's orbitals in SMD, in intrinsic atomic orbitals that are built on the free atoms' Hartree–Fock orbitals. The frontier levels are that calculation's too, where the lowest empty one is often a diffuse state, and the dipole is about the centre of mass.", "tests": "Of 464 species that were searched again with twice the starts, 13 came out over 14 kJ/mol lower with outer waters, which is 2.5 powers of ten in a constant, and 13 as much higher. The largest fall was 25 kJ/mol. Of 925 searches of outer waters on ions that had several, 1 ended over 25 kJ/mol above their middle one, or the lower of two. Such a stray is left out, but wouldn't be noticed in a complex with a ligand, which nearly always has only one. In 189 reactions with no outer waters, ωB97M-V/def2-QZVPPD was 2.9 kJ/mol from the main method on average (4.2% of their free energies' mean size). In 189 reactions with no outer waters, ωB97M-V by Psi4 was 0.9 kJ/mol from the main method on average (1.3% of their free energies' mean size).", "runs": "The runs below include those on rival forms, whose warnings needn't apply to the forms that are used."}, "results": [{"model": "with 12 outer waters", "equation": "[Ce(HO₂)₂(H₂O)₅]⁺ + HO₂⁻ ⇌ [Ce(HO₂)₃(H₂O)₃] + 2 H₂O", "known_error": "Against 553 binding constants that were measured, or follow from measured constants, ωB97M-V's values with 12 outer waters were 2.5 powers of ten off on average (50% of their mean size), with a mean error of +1.8. The other methods' average misses were: PBE0-D3(BJ) 3.3, r²SCAN-D4 2.9, CCSD(T) 2.5 (on 131). Between like-charged cases that differ only in the ion or the ligand, the 2741 changes were off by 67% of their measured mean size, and 92% of the 1754 of a power of ten or more had the right sign. Within one oxidation state, the 2708 changes were off by 67% of their measured mean size, and 92% of the 1736 of a power of ten or more had the right sign. The check of ωB97M-V, whose marks were 2 powers of ten, 50% and 85%, was missed. For the 172 with a ligand that we class, like this one, as binding by two donors, the mean error was +2.3, with a standard deviation of 1.8. For the 47 with this case's charges, the mean error was +0.0, with a standard deviation of 2.1. For the 12 with this ion, the mean error was +1.8, with a standard deviation of 2.0. Too few have this ligand to give an error for those.", "scatter": "Independent searches of one solute's outer waters scatter by about 6 kJ/mol, which here is a standard deviation of about 1.5 in the value.", "log₁₀ K of binding": {"ωB97M-V": 3.9, "PBE0-D3(BJ)": 5.4, "r²SCAN-D4": 5.0}, "agreement": "The 3 methods agree in sign, and span 1.5, or 38% of ωB97M-V's value. They share the structures and the model of the water, whose errors aren't in that spread."}, {"model": "with no outer waters", "equation": "[Ce(HO₂)₂(H₂O)₅]⁺ + HO₂⁻ ⇌ [Ce(HO₂)₃(H₂O)₃] + 2 H₂O", "known_error": "Against 553 binding constants that were measured, or follow from measured constants, ωB97M-V's values with no outer waters were 9.3 powers of ten off on average (185% of their mean size), with a mean error of +9.3. The other methods' average misses were: PBE0-D3(BJ) 10.0, r²SCAN-D4 10.1, LC-ωPBE-D3(BJ) 10.4, CCSD(T) 9.1 (on 188). Between like-charged cases that differ only in the ion or the ligand, the 2741 changes were off by 121% of their measured mean size, and 93% of the 1754 of a power of ten or more had the right sign. Within one oxidation state, the 2708 changes were off by 120% of their measured mean size, and 93% of the 1736 of a power of ten or more had the right sign. The check of ωB97M-V, whose marks were 2 powers of ten, 50% and 85%, was missed. For the 172 with a ligand that we class, like this one, as binding by two donors, the mean error was +9.8, with a standard deviation of 4.6. For the 47 with this case's charges, the mean error was +7.4, with a standard deviation of 4.2. For the 12 with this ion, the mean error was +8.8, with a standard deviation of 4.4. Too few have this ligand to give an error for those.", "log₁₀ K of binding": {"ωB97M-V": 9.9, "PBE0-D3(BJ)": 10.3, "r²SCAN-D4": 11.7, "LC-ωPBE-D3(BJ)": 10.0}, "agreement": "The 4 methods agree in sign, and span 1.8, or 18% of ωB97M-V's value. They share the structures and the model of the water, whose errors aren't in that spread.", "in_another_continuum": {"ωB97M-V in C-PCM": 16.1}}], "free_energy's_parts_kJ_per_mol": {"ωB97M-V energy in a vacuum": -543.6, "ωB97M-V SMD solvation": 495.7, "B3LYP-D4 nuclear motion, with spin and symmetry": -8.5, "total with no outer waters": -56.3, "ωB97M-V change to the model with outer waters": 33.8, "total with 12 outer waters": -22.5}, "species": [{"species": "[Ce(HO₂)₂(H₂O)₅]⁺", "spin": "doublet", "spins_tried": ["doublet"], "ωB97M-V_⟨S²⟩": 0.751, "coordination_number": 9, "shape": "distorted tricapped trigonal prismatic", "bonds_to_the_centre": [{"donor": "O of HO₂", "B3LYP-D4_lengths_Å": [2.339, 2.349], "ωB97M-V_bond_orders": [0.59, 0.57]}, {"donor": "OH of HO₂", "B3LYP-D4_lengths_Å": [2.605, 2.61], "ωB97M-V_bond_orders": [0.24, 0.24]}, {"donor": "H₂O", "B3LYP-D4_lengths_Å": [2.613, 2.627, 2.639, 2.651, 2.699], "ωB97M-V_bond_orders": [0.27, 0.27, 0.26, 0.25, 0.23]}], "ωB97M-V_charges_e": {"Ce": 1.33, "HO₂, on average": -0.53, "H₂O, on average": 0.15}, "ωB97M-V_spin_on_the_centre": 1.01, "the_ligands'_movable_protons_are_on": {"O, bound to the centre": 2}, "most_positive_proton": {"on": "O", "ωB97M-V_charge_e": 0.428, "B3LYP-D4_bond_length_Å": 0.971}, "ωB97M-V_levels_eV": {"highest filled": -8.182, "lowest empty": 0.382}, "ωB97M-V_dipole_D": 9.21, "ωB97M-V_SMD_solvation_energy_kJ_per_mol": -428.4, "B3LYP-D4_zero_point_energy_kJ_per_mol": 391.6, "symmetry_number": 1, "searched": {"relaxations by the learned potential": 1056, "constitutions ranked by DFT": 168, "forms that DFT began to relax": 34}, "other_forms": [{"form": "[Ce(HO₂)₂(H₂O)₄]⁺", "spin": "doublet", "shape": "square antiprismatic", "donors": {"OH of HO₂": 2, "O of HO₂": 2, "H₂O": 4}, "the_ligands'_movable_protons_are_on": {"O, bound to the centre": 2}, "free_energy_above_it_with_no_outer_waters_kJ_per_mol": {"ωB97M-V": -7.8, "PBE0-D3(BJ)": -13.6, "r²SCAN-D4": -10.0, "LC-ωPBE-D3(BJ)": -13.9}}, {"form": "[Ce(HO₂)₂(H₂O)₅]⁺", "spin": "doublet", "shape": "dodecahedral", "donors": {"OH of HO₂": 1, "O of HO₂": 2, "H₂O": 5}, "the_ligands'_movable_protons_are_on": {"O, bound to the centre": 1, "O": 1}, "free_energy_above_it_with_no_outer_waters_kJ_per_mol": {"ωB97M-V": 11.5, "PBE0-D3(BJ)": 9.1, "r²SCAN-D4": 11.6, "LC-ωPBE-D3(BJ)": 11.0}}], "forms_compared_with_outer_waters": {"about": "Each is from its own search, and as DFT left it. Their free energies are by ωB97M-V and the learned potential's vibrations, and are unsure by about 10 kJ/mol. ", "forms": [{"form": "[Ce(HO₂)₂(H₂O)₅]⁺", "spin": "doublet", "shape": "square antiprismatic", "donors": {"OH of HO₂": 1, "O of HO₂": 2, "H₂O": 5}, "the_ligands'_movable_protons_are_on": {"O, bound to the centre": 1, "O": 1}, "free_energy_kJ_per_mol": 0}, {"form": "[Ce(HO₂)₂(H₂O)₄]⁺", "spin": "doublet", "shape": "square antiprismatic", "donors": {"OH of HO₂": 2, "O of HO₂": 2, "H₂O": 4}, "the_ligands'_movable_protons_are_on": {"O, bound to the centre": 2}, "free_energy_kJ_per_mol": 2}]}, "its_clusters_with_outer_waters": [{"its_form_in_this_cluster": {"form": "[Ce(HO₂)₂(H₂O)₅]⁺", "spin": "doublet", "shape": "square antiprismatic", "donors": {"OH of HO₂": 1, "O of HO₂": 2, "H₂O": 5}, "the_ligands'_movable_protons_are_on": {"O, bound to the centre": 1, "O": 1}}, "hydrogen_bonds_given_to_the_outer_waters": 11, "hydrogen_bonds_taken_from_them": 8, "ωB97M-V_charge_on_them_e": 0.13, "B3LYP-D4_bonds_to_the_centre_Å": {"O of HO₂": [2.372, 2.392], "OH of HO₂": [2.65], "H₂O": [2.567, 2.59, 2.625, 2.651, 2.672]}, "ωB97M-V_chemical_potential_less_that_with_no_outer_waters_kJ_per_mol": -28.3}]}, {"species": "HO₂⁻", "spin": "singlet", "the_ligands'_movable_protons_are_on": {"O": 1}, "most_positive_proton": {"on": "O", "ωB97M-V_charge_e": 0.394, "B3LYP-D4_bond_length_Å": 0.971}, "ωB97M-V_most_negative_donor's_charge_e": -0.85, "ωB97M-V_levels_eV": {"highest filled": -8.121, "lowest empty": 1.699}, "ωB97M-V_dipole_D": 3.72, "ωB97M-V_SMD_solvation_energy_kJ_per_mol": -365.7, "B3LYP-D4_zero_point_energy_kJ_per_mol": 34.9, "symmetry_number": 1, "searched": {"relaxations by the learned potential": 88, "constitutions ranked by DFT": 1, "forms that DFT began to relax": 3}, "its_clusters_with_outer_waters": [{"hydrogen_bonds_given_to_the_outer_waters": 1, "hydrogen_bonds_taken_from_them": 5, "ωB97M-V_charge_on_them_e": -0.4, "ωB97M-V_chemical_potential_less_that_with_no_outer_waters_kJ_per_mol": -34.4}, {"hydrogen_bonds_given_to_the_outer_waters": 1, "hydrogen_bonds_taken_from_them": 5, "ωB97M-V_charge_on_them_e": -0.4, "ωB97M-V_chemical_potential_less_that_with_no_outer_waters_kJ_per_mol": -32.3}, {"hydrogen_bonds_given_to_the_outer_waters": 1, "hydrogen_bonds_taken_from_them": 4, "ωB97M-V_charge_on_them_e": -0.36, "ωB97M-V_chemical_potential_less_that_with_no_outer_waters_kJ_per_mol": -36.6}]}, {"species": "[Ce(HO₂)₃(H₂O)₃]", "spin": "doublet", "spins_tried": ["doublet"], "ωB97M-V_⟨S²⟩": 0.751, "coordination_number": 9, "shape": "irregular, and nearest to tricapped trigonal prismatic", "bonds_to_the_centre": [{"donor": "O of HO₂", "B3LYP-D4_lengths_Å": [2.368, 2.381, 2.388], "ωB97M-V_bond_orders": [0.54, 0.53, 0.52]}, {"donor": "OH of HO₂", "B3LYP-D4_lengths_Å": [2.594, 2.599, 2.608], "ωB97M-V_bond_orders": [0.25, 0.24, 0.24]}, {"donor": "H₂O", "B3LYP-D4_lengths_Å": [2.631, 2.645, 2.66], "ωB97M-V_bond_orders": [0.26, 0.26, 0.25]}], "ωB97M-V_charges_e": {"Ce": 1.24, "HO₂, on average": -0.55, "H₂O, on average": 0.14}, "ωB97M-V_spin_on_the_centre": 1.02, "the_ligands'_movable_protons_are_on": {"O, bound to the centre": 3}, "most_positive_proton": {"on": "O", "ωB97M-V_charge_e": 0.425, "B3LYP-D4_bond_length_Å": 0.97}, "ωB97M-V_levels_eV": {"highest filled": -7.788, "lowest empty": 0.5}, "ωB97M-V_dipole_D": 8.19, "ωB97M-V_SMD_solvation_energy_kJ_per_mol": -236.8, "B3LYP-D4_zero_point_energy_kJ_per_mol": 309.5, "symmetry_number": 0.5, "searched": {"relaxations by the learned potential": 1320, "constitutions ranked by DFT": 185, "forms that DFT began to relax": 28}, "other_forms": [{"form": "[Ce(HO₂)₃(H₂O)₂]", "spin": "doublet", "shape": "dodecahedral", "donors": {"O of HO₂": 3, "OH of HO₂": 3, "H₂O": 2}, "the_ligands'_movable_protons_are_on": {"O, bound to the centre": 3}, "free_energy_above_it_with_no_outer_waters_kJ_per_mol": {"ωB97M-V": -0.4, "PBE0-D3(BJ)": -7.2, "r²SCAN-D4": 0.1, "LC-ωPBE-D3(BJ)": -6.8}}, {"form": "[Ce(HO₂)₃(H₂O)]", "spin": "doublet", "shape": "capped octahedral", "donors": {"O of HO₂": 3, "OH of HO₂": 3, "H₂O": 1}, "the_ligands'_movable_protons_are_on": {"O, bound to the centre": 3}, "free_energy_above_it_with_no_outer_waters_kJ_per_mol": {"ωB97M-V": 8.8, "PBE0-D3(BJ)": -3.4, "r²SCAN-D4": 10.4, "LC-ωPBE-D3(BJ)": -3.7}}], "B3LYP-D4_harmonic_wavenumbers_cm⁻¹": "46 50 57 63 69 74 78 80 81 86 91 98 101 103 159 194 197 202 209 216 223 245 252 259 312 326 349 358 364 367 433 440 443 883 885 886 1251 1259 1262 1566 1567 1569 3724 3725 3728 3761 3762 3766 3838 3840 3844", "B3LYP-D4_atoms_Å": "Ce 0.000 0.000 0.000; O 0.019 1.593 -2.054; O -1.307 1.086 -1.668; O 0.488 -0.240 2.325; O -0.026 -1.595 2.063; O 1.017 -1.721 -1.269; O -0.344 -2.278 -1.193; O 2.517 0.796 -0.160; O -0.158 2.457 1.006; O -2.515 -0.305 0.712; H -2.650 -0.535 1.645; H 2.980 0.762 0.692; H 0.052 3.181 0.394; H 0.774 -2.150 2.067; H 0.381 2.631 1.794; H -0.700 -2.134 -2.087; H -3.075 0.473 0.560; H 0.234 1.090 -2.858; H 2.642 1.706 -0.474", "its_clusters_with_outer_waters": [{"hydrogen_bonds_given_to_the_outer_waters": 9, "hydrogen_bonds_taken_from_them": 9, "ωB97M-V_charge_on_them_e": -0.04, "B3LYP-D4_bonds_to_the_centre_Å": {"O of HO₂": [2.391, 2.446, 2.46], "OH of HO₂": [2.569, 2.601, 2.613], "H₂O": [2.587, 2.64, 2.659]}, "ωB97M-V_chemical_potential_less_that_with_no_outer_waters_kJ_per_mol": -47.0}], "the_first_cluster's_B3LYP-D4_atoms_Å": "Ce 0.000 0.000 0.000; O -0.113 1.768 -1.860; O -1.440 1.214 -1.583; O 0.837 -0.547 2.233; O 0.339 -1.851 1.795; O 0.825 -1.763 -1.388; O -0.587 -2.135 -1.387; O 2.502 0.727 -0.428; O -0.139 2.388 1.161; O -2.348 -0.260 1.054; H -2.339 -0.879 1.820; H 3.018 0.289 0.289; H -0.865 2.857 0.686; H 1.161 -2.430 1.737; H -0.408 2.417 2.111; H -0.932 -1.736 -2.237; H -2.754 0.574 1.401; H 0.116 1.446 -2.774; H 2.541 1.694 -0.223; O -1.573 -0.730 -3.446; H -1.672 0.004 -2.780; H -0.835 -0.403 -3.997; O -2.017 -2.027 3.204; H -1.717 -1.386 3.881; H -1.176 -2.222 2.734; O 2.614 -0.527 -2.962; H 1.902 -1.111 -2.602; H 2.793 0.044 -2.185; O 2.568 -3.290 1.626; H 3.152 -2.504 1.650; H 2.549 -3.578 0.678; O -2.358 3.252 -0.246; H -2.100 2.492 -0.858; H -2.441 4.045 -0.794; O 2.213 -3.966 -0.987; H 2.983 -3.922 -1.573; H 1.682 -3.136 -1.184; O -0.418 -0.045 4.481; H 0.127 -0.257 3.658; H 0.169 -0.183 5.238; O 2.257 3.362 0.273; H 1.396 3.120 0.694; H 2.830 3.640 1.003; O -1.158 2.409 3.697; H -0.954 3.110 4.334; H -0.879 1.552 4.118; O 3.461 -0.633 1.763; H 4.001 -0.212 2.448; H 2.510 -0.553 2.065; O -3.398 2.093 2.040; H -3.148 2.629 1.255; H -2.690 2.278 2.696; O 0.674 0.807 -4.274; H 0.960 1.416 -4.971; H 1.495 0.370 -3.923"}], "run_times": ["a search by a learned potential (OrbMol-v2, with a cheap continuum), with single points by B3LYP-D4 in C-PCM water in PySCF, 3 runs (3 to 28 atoms): 18 to 1,385 s each on 8 vCPUs (AMD EPYC, Intel Xeon).", "relaxation of the likeliest forms by B3LYP-D4 in C-PCM water, in PySCF, 12 runs (25 to 31 atoms): 911 to 2,845 s each on 16 vCPUs (AMD EPYC, Intel Xeon).", "a search by a learned potential (OrbMol-v2, with a cheap continuum), with single points and forces by B3LYP-D4 in C-PCM water in PySCF, 2 runs (28 to 31 atoms): 1,906 to 2,768 s each on 8 vCPUs (AMD EPYC).", "a search by a learned potential (OrbMol-v2, with a cheap continuum and a closed-shell stand-in for the centre), with single points by B3LYP-D4 in C-PCM water in PySCF (31 atoms): 2,362 s on 8 vCPUs (Intel Xeon).", "a search by a learned potential (OrbMol-v2, with a cheap continuum and a closed-shell stand-in for the centre), with single points and forces by B3LYP-D4 in C-PCM water in PySCF, 2 runs (28 atoms): 2,242 to 3,220 s each on 8 vCPUs (AMD EPYC, Intel Xeon).", "relaxation of the likeliest forms by B3LYP-D4 in C-PCM water, in PySCF, 2 runs (3 atoms): 17 to 31 s each on 4 vCPUs (AMD EPYC).", "vibrations by B3LYP-D4 in C-PCM water, in PySCF, 2 runs (3 atoms): 5 to 7 s each on 4 vCPUs (AMD EPYC).", "def2-TZVPD single points in PySCF, in four functionals in SMD water, and in ωB97M-V also in C-PCM and a vacuum, 21 runs (3 to 22 atoms): 11 to 1,971 s each on 4 vCPUs (AMD EPYC, Intel Xeon).", "def2-TZVPD single points in PySCF, in four functionals in SMD water, and in ωB97M-V also in C-PCM and a vacuum, 11 runs (25 to 28 atoms): 805 to 1,371 s each on 8 vCPUs (AMD EPYC, Intel Xeon).", "vibrations by B3LYP-D4 in C-PCM water, in PySCF, 6 runs (13 to 22 atoms): 344 to 1,448 s each on 16 vCPUs (AMD EPYC, Intel Xeon).", "a search of outer waters by a learned potential (OrbMol-v2, with a cheap continuum), 6 runs (39 to 58 atoms): 526 to 1,054 s each on 32 vCPUs (AMD EPYC, Intel Xeon).", "relaxation with outer waters by B3LYP-D4 in C-PCM water, in PySCF, 6 runs (55 to 58 atoms): 1,004 to 2,057 s each on 32 vCPUs (AMD EPYC, Intel Xeon).", "a search of outer waters by a learned potential (OrbMol-v2, with a cheap continuum), with a closed-shell stand-in for the centre, 3 runs (55 to 58 atoms): 1,281 to 1,677 s each on 32 vCPUs (AMD EPYC).", "def2-TZVPD single points in PySCF, in three functionals in SMD water, 3 runs (55 to 58 atoms): 1,192 to 2,105 s each on 32 vCPUs (AMD EPYC, Intel Xeon).", "vibrations with outer waters by B3LYP-D4 in C-PCM water, in PySCF, 12 runs (39 to 58 atoms): 663 to 5,088 s each on 32 vCPUs (AMD EPYC, Intel Xeon).", "relaxation with outer waters by B3LYP-D4 in C-PCM water, in PySCF, 3 runs (39 atoms): 289 to 474 s each on 16 vCPUs (AMD EPYC, Intel Xeon).", "def2-TZVPD single points in PySCF, in three functionals in SMD water, 3 runs (39 atoms): 1,070 to 1,214 s each on 8 vCPUs (AMD EPYC).", "a search by a learned potential (OrbMol-v2, with a cheap continuum), with single points by B3LYP-D4 in C-PCM water in PySCF (28 atoms): 635 s on 16 vCPUs (AMD EPYC).", "a search by a learned potential (OrbMol-v2, with a cheap continuum), with single points and forces by B3LYP-D4 in C-PCM water in PySCF, 2 runs (28 atoms): 1,668 to 1,678 s each on 16 vCPUs (AMD EPYC).", "a search by a learned potential (OrbMol-v2, with a cheap continuum and a closed-shell stand-in for the centre), with single points by B3LYP-D4 in C-PCM water in PySCF (28 atoms): 1,660 s on 16 vCPUs (AMD EPYC).", "a search by a learned potential (OrbMol-v2, with a cheap continuum and a closed-shell stand-in for the centre), with single points and forces by B3LYP-D4 in C-PCM water in PySCF, 2 runs (28 atoms): 1,444 to 2,778 s each on 16 vCPUs (AMD EPYC)."]}